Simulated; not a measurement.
{"formula": "Sc3MgAl2", "space_group": "P4/mmm", "property": "plasma frequency and Fermi velocity", "method": {"name": "r²SCAN", "program": "The DFT code and BoltzTraP2 26.3.1", "known_error": "In our tests on 28 metals, its plasma frequencies missed the measured ones by 13% in the median and were mostly too high, most of all in the magnets Fe and FeSn, at 1.7 and 2.6 times the measured."}, "notes": ["BoltzTraP2 interpolated the bands from 1050 irreducible k-points. The sums over the Fermi surface are at 300 K, without spin–orbit coupling. The plasma frequency is Drude's, unscreened. All electrons are taken to have one mean free path λ, which isn't calculated. Correlations that make electrons heavier are left out."], "values": {"plasma_frequency_eV": 3.16, "rms_fermi_velocity_1e5_m_per_s": 3.58, "resistivity_times_mean_free_path_1e-16_ohm_m2": 19.3, "lowest_plasma_frequency_eV": 2.84, "highest_plasma_frequency_eV": 3.3, "resistivity_times_mean_free_path_along_best_axis_1e-16_ohm_m2": 16.6, "resistivity_times_mean_free_path_along_worst_axis_1e-16_ohm_m2": 28.8}, "structure": {"cell": {"a": 3.43, "c": 10.423}, "sites": [["Sc", "1a", 0, 0, 0], ["Sc", "2g", 0, 0, 0.3198], ["Mg", "1d", 0.5, 0.5, 0.5], ["Al", "2h", 0.5, 0.5, 0.1618]], "relaxed_in": "r²SCAN", "starting_structure": "a calculated one from the Alexandria database"}, "ground_state": {"method": "r²SCAN", "program": "dft", "energy_above_hull_meV_per_atom": 30, "magnetic_order": "none"}, "notes_on_the_results": {"notes": ["The plasma frequency is 3.30 eV in the ab plane and 2.84 along c, with a root mean square of 3.16. On their own k-mesh, these sums have 0.61 states per eV and atom at the Fermi level.", "The resistivity times λ is 16.6 × 10⁻¹⁶ Ω m² in the ab plane and 28.8 along c, with a harmonic mean of 19.3.", "The remaining notes are on the crystal's structure and ground state.", "The crystal lies 30 meV per atom above another structure of this formula, one from our own calculations in space group P-3m1."]}, "run_times": {"this_property": ["r²SCAN single point with band energies, 2 runs (6 atoms, 384 k-points): 9 s (bands at 72 k-points) and 9 s (bands at 180 k-points) on 4 vCPUs (AMD EPYC).", "r²SCAN single point with band energies, 5 runs (6 atoms, 384 k-points): from 7 s (bands at 385 k-points) to 10 s (bands at 1,050 k-points) on 16 vCPUs (AMD EPYC), summing to 41 s.", "BoltzTraP2, band interpolation and Boltzmann transport, 4 runs (6 atoms, 6 bands): from 2 s (72 irreducible k-points) to 16 s (1,050 irreducible k-points) on 4 vCPUs (AMD EPYC), summing to 24 s.", "Together these used 14 vCPU-minutes."]}}